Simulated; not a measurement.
{"formula": "Y3Ga5O12", "space_group": "Ia-3d", "property": "the gap in a hybrid whose exact exchange follows the crystal's screening at every distance", "method": {"name": "a range-separated dielectric-dependent hybrid, starting from the crystal as relaxed in r²SCAN", "program": "dft", "run_in": "DD-RSH-CAM with spin–orbit coupling", "in_general": "DD-RSH-CAM (Chen et al., 2018, Phys. Rev. Materials 2, 073803) has full exact exchange at short range, and at long range a share 1/ε∞, by r²SCAN. Elements beyond Ni bring spin–orbit coupling, except beside some lanthanides. Zero-point motion is omitted. On 37 semiconductors without O or Cu, at measured cells, its mean error was 0.16 eV, and plain HSE06's 0.22. Many oxides' gaps are 0.5 to 1 eV too wide. The DFT code gives the permittivity, the screening and the levels. Our own scripts fit the range, and find the band edges, taking levels between the k-mesh's points from a like hybrid of shorter range."}, "notes": ["The DFT code calculated the crystal as relaxed in r²SCAN, with no atom moved, and made its orbitals self-consistent in the dielectric-dependent hybrid DD-RSH-CAM. Here its share of exact exchange falls from 100% at short range to 26.1% at long range, and the rest is PBE's. The share is half way down when two electrons are 0.33 Å apart.", "The share at long range is the inverse of the electronic permittivity, which by perturbation theory in r²SCAN is 3.84."], "structure": {"cell": {"a": 12.282}, "sites": [["Y", "24c", 0.125, 0, 0.25], ["Ga", "16a", 0, 0, 0], ["Ga", "24d", 0.375, 0, 0.25], ["O", "96h", 0.0276, 0.0552, 0.6499]], "relaxed_in": "r²SCAN", "starting_structure": "a measured one from the Crystallography Open Database"}, "values": {"band_gap_by_DD-RSH-CAM_in_eV": 6.78, "excess_of_the_least_direct_gap_over_the_band_gap_by_DD-RSH-CAM_in_eV": 0, "electronic_permittivity_by_r²SCAN": 3.84, "inverse_range_of_the_screening_in_Å⁻¹": 1.43}, "notes_on_the_results": {"notes": ["The inverse range, μ = 1.43 Å⁻¹, is fitted to the screening, as calculated at 2122 wavevectors in the random-phase approximation on r²SCAN's bands.", "Band gap in DD-RSH-CAM, with spin–orbit coupling: 6.78 eV, direct, at Γ. Without the coupling the band gap is 6.80 eV."]}, "run_times": {"this_calculation": ["r²SCAN DFPT permittivity and Born charges with their ground state (80 atoms, 3×3×3 k-mesh): 5.3 min on 16 vCPUs (AMD EPYC).", "RPA@r²SCAN dielectric matrix at one q-point with its ground state (80 atoms, 1 k-point, 3,864 empty bands, 100 eV screening cutoff): 3.1 min on 16 vCPUs (AMD EPYC).", "DD-RSH-CAM single point (80 atoms, 2×2×2 k-mesh): 2.5 min on 32 vCPUs (AMD EPYC).", "DD-RSH-CAM's screened stand-in single point with band energies (80 atoms, 2×2×2 k-mesh, bands at 1 k-point): 4.3 min on 32 vCPUs (Intel Xeon).", "r²SCAN+SOC single point with band energies (80 atoms, 2×2×2 k-mesh, with a search for the band edges over many further k-points): 1.8 h on 16 vCPUs (Intel Xeon).", "DD-RSH-CAM+SOC single point (80 atoms, 2×2×2 k-mesh): 3.9 h on 32 vCPUs (Intel Xeon).", "Together these used 158 vCPU-hours."]}}